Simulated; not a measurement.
{"formula": "FeSn4", "space_group": "I4/mmm", "property": "orbital make-up of the electronic states", "method": {"name": "r²SCAN, with Löwdin's projections of the states", "program": "our DFT code", "known_error": "In our tests on 61 crystals, our DFT code and VASP agreed within 0.05 eV on a centre and 1 point on a share nine times in ten, but another choice of orbitals often changes a share by 10 to 60% of itself, and typically moves a centre by 0.1 eV, or by 0.3 for an early metal's d and 0.7 for a metal's p."}, "notes": ["Our DFT code projects the states on free atoms' orbitals, made orthogonal by Löwdin's method, and our own script averages over energy, so counts and shares are approximate.", "A shell's centre is the mean energy of the middle 80% of its filled states, over all its element's atoms, and its marks are the means around their 10% and 90% points. Its count includes its share of the bonds, so a formally empty shell has one too.", "Energies are from the Fermi level, and states are counted down to −12 eV, or −17 for Sn 5s and Sn 5p. A shell may have gaps between its marks, so its centre is a mean and needn't be a level. Weight in a distant band can pull a mark far out, and the centre too.", "Densities of states are of both spins, and are converged to about 5%, except beside narrow peaks and in dips. Those at the Fermi level are averaged over about 0.1 eV, so beside a steep edge they take in its tail.", "The rest of the states lies in shells that aren't named, such as most elements' outer s, or in no orbital, as between the atoms. Most metals' empty p shells aren't projected on, so their neighbours' counts and shares take in part of that weight.", "These states are calculated without spin–orbit coupling, which would split Sn 5p.", "The remaining notes are on the crystal's structure and ground state.", "r²SCAN puts the magnetic metals Cr, Fe and Co too low in energy beside many of their compounds, so one that has been made can seem unstable, most of all where that element is among its competing phases. r²SCAN puts grey tin, the reference for Sn, about 0.1 eV per atom too far below white tin, the metal (against the real difference in Mehl et al., arXiv:2010.07168). So a metal's formation energy can be about 0.1 eV too high for each Sn atom, as our fit to measured intermetallics also finds, with a wide scatter. That changes its energy above the hull only where elemental Sn is a competing phase.", "r²SCAN can give a metal moments that are too large, or that the real one lacks, and can choose the wrong order."], "caution": "The crystal's structure or ground state is in some doubt; see the notes after the results.", "values": {"filled_shells": {"Fe 3d": {"electrons_per_atom": 6.9, "centre_eV": -2.18, "lower_mark_eV": -3.9, "upper_mark_eV": -0.5}, "Sn 5s": {"electrons_per_atom": 1.5, "centre_eV": -7.38, "lower_mark_eV": -10.2, "upper_mark_eV": -2.7}, "Sn 5p": {"electrons_per_atom": 2.6, "centre_eV": -3.35, "lower_mark_eV": -8.1, "upper_mark_eV": -0.8}}, "states_at_the_fermi_level_per_eV_per_atom": 0.37, "mean_states_per_eV_per_atom_in_ranges_from_the_fermi_level": {"−1.5 to 0 eV": 0.63, "−0.3 to 0 eV": 0.44, "0 to 0.3 eV": 0.36, "0 to 1.5 eV": 0.53}, "shares_at_the_fermi_level_percent": {"Sn 5p": 52, "Fe 3d": 31, "Sn 5s": 13, "the rest": 4}, "states_at_the_fermi_level_per_eV_per_atom_of_its_element": {"Fe 3d": 0.57, "Sn 5s": 0.059, "Sn 5p": 0.24}}, "structure": {"cell": {"a": 4.421, "c": 12.288}, "sites": [["Fe", "2a", 0, 0, 0], ["Sn", "8g", 0, 0.5, 0.1299]], "relaxed_in": "r²SCAN", "starting_structure": "a calculated one from the Alexandria database"}, "ground_state": {"method": "r²SCAN", "program": "our DFT code", "energy_above_hull_meV_per_atom": 153, "magnetic_order": "ferromagnetic", "kind_of_order_is_decided_in_this_method": false}, "notes_on_the_results": {"notes": ["Within 1.5 eV of the Fermi level the density of states, per eV and atom and averaged over about 0.1 eV, is highest (0.82) at −0.45 eV. Within 1.5 eV of the Fermi level it is lowest (0.34) at +0.05 eV.", "The remaining notes are on the crystal's structure and ground state.", "The crystal's relaxation began in space group Ccce with 10 atoms in the primitive cell, and ended within 0.03 Å of the higher symmetry of space group I4/mmm.", "The magnetic order is undecided, since the lowest states are too close to rank with confidence."]}, "run_times": {"this_property": ["Our DFT code, r²SCAN single point with density of states (10 atoms, 294 k-points, 1,584-point k-mesh for the density of states, spin-polarised): 81 s on 16 vCPUs (AMD EPYC)."]}}